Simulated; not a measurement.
{"formula": "CsNdZnTe3", "space_group": "Cmcm", "property": "phonon spectrum", "method": {"name": "harmonic phonons by finite displacements in r²SCAN+rVV10", "program": "Our DFT code for the forces and phonopy 4.13 for the interpolation, with our own scripts for the force constants and sums", "known_error": "In our tests of r²SCAN on insulators without moments, the highest optical frequency at Γ, without any longitudinal shift, was typically 1.3% from the measured one (91 crystals) and the entropy at 298 K 1.2% (62), with nine in ten within about 6 and 4%, but one soft polar mode was 30% too low."}, "notes": ["The force constants are from frozen waves at 6 distinct wavevectors, on a superlattice that is at least 8 Å across.", "The LO–TO splitting is from Born charges and ε∞ found by perturbation theory in our DFT code with r²SCAN.", "The optical frequencies at Γ are without the shift of the longitudinal modes.", "On a superlattice under 10 Å across the displacements may be off by 5% or more, since it has few of the long waves on which they rest.", "The sums over the modes are given whether or not the crystal survives to each temperature, and leave out anharmonicity and thermal expansion.", "The sums also lack the part of the 4f electrons that are held in the core.", "An instability between the calculated wavevectors could be missed, as could a weak one to a uniform strain.", "The Debye temperature is that of a Debye spectrum with the same mean frequency, and can lie far from the usual one, which rests on the sound waves.", "The dispersion's lines are in the reciprocal axes of the conventional cell, and run from Γ up to the wave that doubles the primitive cell. A point with * is interpolated, which is least sure for the lowest branches, and can make a real mode imaginary. At ζ = 0 the longitudinal modes have their shift for that direction. On a superlattice under 10 Å across, a low mode with * can be off by half or more, as one was in our test of HfVGe.", "Wavevectors q are in the reciprocal axes of the conventional cell. After ≡ comes the shortest equivalent one.", "Our tests of these vibrations against measurement had no crystal with a partly filled 4f shell in the core.", "The values leave out spin–orbit coupling.", "The remaining notes are on the crystal's structure and ground state.", "Nd is calculated as trivalent, with its 4f electrons held in the core, so their moment and levels are left out. Its PAW file is pslibrary's, regenerated with an added f projector that was set by agreement with VASP.", "The gap in r²SCAN+rVV10 is typically 20 to 30% too narrow, by our tests.", "With spin–orbit coupling a gap in r²SCAN+rVV10 is usually too narrow, so it needn't be nearer the real one than the gap without.", "The ground state's values with spin–orbit coupling are our DFT code's without it, plus the changes that VASP finds in r²SCAN, since our DFT code can't add it with our PAW files that hold 4f electrons in the core."], "caution": "The crystal's structure or ground state is in some doubt; see the notes after the results.", "structure": {"cell": {"a": 4.471, "b": 16.694, "c": 11.918}, "sites": [["Cs", "4c", 0, 0.2574, 0.25], ["Nd", "4a", 0, 0, 0], ["Zn", "4c", 0, 0.5407, 0.25], ["Te", "4c", 0, 0.9418, 0.25], ["Te", "8f", 0, 0.3736, 0.5635]], "relaxed_in": "r²SCAN+rVV10", "starting_structure": "a measured one from the Crystallography Open Database"}, "values": {"has_imaginary_modes": false, "highest_frequency_cm-1": 193, "optical_frequencies_at_gamma_cm-1": [23, 39, 42, 43, 44, 56, 58, 59, 60, 60, 61, 64, 66, 70, 93, 96, 99, 105, 105, 108, 108, 110, 114, 120, 120, 127, 138, 143, 148, 158, 179, 184, 185], "highest_longitudinal_frequency_at_gamma_cm-1": 193, "frequencies_at_zone_boundary_cm-1": {"q = (1, 0, 0) ≡ (0, 1, 0)": [12, 20, 24, 33, 38, 39, 42, 46, 46, 48, 55, 58, 60, 63, 67, 70, 73, 94, 97, 102, 105, 105, 108, 109, 110, 113, 120, 123, 127, 138, 143, 148, 158, 180, 185, 189], "q = (0, 0, 1/2)": [13, 13, 23, 23, 37, 37, 51, 51, 54, 54, 60, 60, 61, 61, 67, 67, 81, 81, 95, 95, 105, 105, 109, 109, 111, 111, 119, 119, 136, 136, 159, 159, 168, 168, 191, 191], "q = (1, 0, 1/2) ≡ (0, 1, 1/2)": [22, 22, 32, 32, 38, 38, 47, 47, 50, 50, 54, 54, 59, 59, 69, 69, 84, 84, 95, 95, 105, 105, 109, 109, 110, 110, 120, 120, 135, 135, 153, 153, 168, 168, 189, 189], "q = (1/2, 1/2, 0)": [35, 39, 40, 43, 49, 50, 52, 54, 55, 59, 61, 62, 65, 78, 79, 81, 86, 89, 97, 104, 107, 111, 112, 117, 119, 121, 126, 128, 130, 136, 141, 144, 152, 159, 177, 187], "q = (1/2, 1/2, 1/2)": [37, 37, 45, 45, 52, 52, 55, 55, 57, 57, 64, 64, 70, 70, 79, 79, 85, 85, 100, 100, 111, 111, 112, 112, 120, 120, 127, 127, 128, 128, 151, 151, 152, 152, 183, 183]}, "dispersion_cm-1": {"(ζ, 0, 0)": {"ζ = 0": [0, 0, 0, 23, 39, 42, 43, 44, 56, 58, 59, 60, 61, 61, 64, 66, 70, 93, 96, 99, 105, 108, 108, 108, 114, 120, 120, 127, 138, 143, 148, 155, 158, 179, 184, 185], "ζ = 1/2*": [35, 39, 41, 43, 48, 50, 52, 54, 54, 59, 62, 64, 64, 79, 79, 82, 86, 89, 97, 104, 107, 111, 112, 117, 119, 121, 126, 128, 130, 136, 141, 144, 152, 159, 177, 187], "ζ = 1": [12, 20, 24, 33, 38, 39, 42, 46, 46, 48, 55, 58, 60, 63, 67, 70, 73, 94, 97, 102, 105, 105, 108, 109, 110, 113, 120, 123, 127, 138, 143, 148, 158, 180, 185, 189]}, "(0, ζ, 0)": {"ζ = 0": [0, 0, 0, 23, 39, 42, 43, 44, 56, 58, 59, 60, 60, 61, 64, 66, 79, 93, 96, 99, 105, 105, 108, 108, 110, 114, 120, 120, 127, 138, 143, 152, 158, 184, 185, 185], "ζ = 1/2*": [9, 16, 21, 22, 39, 40, 42, 43, 52, 54, 58, 58, 60, 62, 65, 70, 76, 93, 97, 100, 105, 105, 109, 109, 110, 114, 120, 122, 127, 138, 143, 150, 158, 181, 185, 188], "ζ = 1": [12, 20, 24, 33, 38, 39, 42, 46, 46, 48, 55, 58, 60, 63, 67, 70, 73, 94, 97, 102, 105, 105, 108, 109, 110, 113, 120, 123, 127, 138, 143, 148, 158, 180, 185, 189]}, "(0, 0, ζ)": {"ζ = 0": [0, 0, 0, 24, 39, 42, 43, 44, 56, 59, 59, 60, 60, 61, 66, 70, 71, 93, 96, 99, 105, 105, 108, 108, 110, 114, 120, 120, 134, 138, 148, 158, 167, 179, 184, 193], "ζ = 1/4*": [7, 12, 18, 26, 32, 42, 46, 47, 54, 58, 60, 60, 61, 61, 66, 69, 73, 93, 94, 96, 105, 105, 109, 109, 110, 113, 119, 119, 135, 137, 153, 160, 166, 174, 187, 193], "ζ = 1/2": [13, 13, 23, 23, 37, 37, 51, 51, 54, 54, 60, 60, 61, 61, 67, 67, 81, 81, 95, 95, 105, 105, 109, 109, 111, 111, 119, 119, 136, 136, 159, 159, 168, 168, 191, 191]}}, "density_of_states": {"bin_width_cm-1": 10, "percent_of_modes": [0, 1, 2, 7, 8, 11, 10, 6, 4, 5, 7, 9, 9, 4, 3, 6, 2, 1, 5, 0]}, "mean_frequency_cm-1": 94, "mean_frequency_by_element_cm-1": {"Cs": 54, "Nd": 97, "Zn": 121, "Te": 97}, "debye_temperature_of_the_mean_frequency_K": 180, "widest_gap_cm-1": 0, "zero_point_energy_meV_per_atom": 17.4, "vibrational_free_energy_meV_per_atom": {"50 K": 15, "100 K": 7, "200 K": -26, "298 K": -70, "600 K": -251, "1000 K": -551}, "vibrational_entropy_J_per_K_mol_atoms": {"50 K": 10.2, "100 K": 22.8, "200 K": 38.5, "298 K": 48.2, "600 K": 65.4, "1000 K": 78.1}, "isochoric_heat_capacity_J_per_K_mol_atoms": {"50 K": 14.5, "100 K": 21.1, "200 K": 23.8, "298 K": 24.4, "600 K": 24.8, "1000 K": 24.9}, "isochoric_specific_heat_at_298_K_J_per_g_K": 0.202, "mean_on_site_force_constant_N_per_m": {"Cs": 25, "Nd": 97, "Zn": 66, "Te": 82}, "rms_displacement_along_one_axis_at_298_K_Å": {"Cs": 0.165, "Nd": 0.121, "Zn": 0.138, "Te": 0.121}, "rms_displacement_along_one_axis_at_0_K_Å": {"Cs": 0.051, "Nd": 0.04, "Zn": 0.053, "Te": 0.042}, "rms_displacement_by_axis_at_298_K_Å": {"Cs": {"a": 0.144, "b": 0.145, "c": 0.201}, "Nd": {"a": 0.104, "b": 0.145, "c": 0.111}, "Zn": {"a": 0.138, "b": 0.152, "c": 0.124}, "Te": {"a": 0.114, "b": 0.128, "c": 0.121}}}, "ground_state": {"method": "r²SCAN+rVV10", "program": "our DFT code", "energy_above_hull_meV_per_atom": 0, "magnetic_order_without_4f_moments": "none"}, "notes_on_the_results": {"notes": ["The zone's boundary is listed only where a wave doubles the cell. The softest mode there has 53% of its kinetic energy on Te, 24% on Nd and 16% on Cs, and moves the atoms mostly along c.", "The spectrum has no gap wider than 6 cm⁻¹.", "The remaining notes are on the crystal's structure and ground state.", "The ground state's band edges weren't searched for again with spin–orbit coupling, so its gap with that may be too wide."]}, "run_times": {"this_property": ["Our DFT code, r²SCAN+rVV10 single point (12 atoms, 80 k-points): 28 s on 4 vCPUs (AMD EPYC).", "Our DFT code, r²SCAN+rVV10 single point, 55 runs: from 17 s (12 atoms, 80 k-points) to 54 s (24 atoms, 40 k-points) on 16 vCPUs, summing to 36 min.", "Our DFT code, r²SCAN DFPT permittivity and Born charges with their ground state (12 atoms, 48 k-points, 256-point k-mesh for the field's response in a reduced basis): 4.5 min on 16 vCPUs (AMD EPYC).", "phonopy, phonon spectrum and thermal properties from given force constants (12 atoms): 3 s on 4 vCPUs (AMD EPYC).", "phonopy, phonon density of states from given force constants (12 atoms): 2 s on 4 vCPUs (AMD EPYC).", "phonopy, phonon dispersion from given force constants (12 atoms): 2 s on 4 vCPUs (AMD EPYC).", "Together these used 11 vCPU-hours."]}}